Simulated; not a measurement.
{"formula": "Sc5RhIr4", "space_group": "P4/mmm", "property": "electric field gradients and quadrupole couplings", "method": {"name": "r²SCAN", "program": "dft", "known_error": "These runs use's own PAW data, which differ from the ground state's."}, "notes": ["The gradients are for atoms at rest. Vzz is the tensor's principal value of largest size. A coupling is the size of eQVzz/h, for the isotope's tabulated quadrupole moment Q (Stone, IAEA, INDC(NDS)-0833, 2021). A site's number counts its element's sites in the structure's order.", "Spin–orbit coupling is left out, which can move the gradients at and beside Ir. In our tests it moved some heavy elements' by next to nothing, and Bi's in Bi₂Se₃ by over half."], "caution": "Some of these results are doubtful; see the notes after them.", "structure": {"cell": {"a": 3.206, "c": 16.11}, "sites": [["Sc", "1a", 0, 0, 0], ["Sc", "2g", 0, 0, 0.2003], ["Sc", "2g", 0, 0, 0.4006], ["Rh", "1d", 0.5, 0.5, 0.5], ["Ir", "2h", 0.5, 0.5, 0.1003], ["Ir", "2h", 0.5, 0.5, 0.301]], "relaxed_in": "r²SCAN", "starting_structure": "a calculated one from the Alexandria database"}, "values": {"sites": {"Sc1": {"Vzz_1e21_V_per_m2": -0.18, "asymmetry": 0.0, "isotope": "45Sc", "quadrupole_coupling_size_MHz": 0.961, "highest_NQR_line_MHz": 0.206}, "Sc2": {"Vzz_1e21_V_per_m2": -0.11, "asymmetry": 0.0, "isotope": "45Sc", "quadrupole_coupling_size_MHz": 0.572, "highest_NQR_line_MHz": 0.123}, "Sc3": {"Vzz_1e21_V_per_m2": 0.0}, "Rh": {"Vzz_1e21_V_per_m2": 0.54, "asymmetry": 0.0}, "Ir1": {"Vzz_1e21_V_per_m2": 1.41, "asymmetry": 0.0, "Vzz_axis": "along c", "isotope": "191Ir", "quadrupole_coupling_size_MHz": 27.9, "highest_NQR_line_MHz": 13.9}, "Ir2": {"Vzz_1e21_V_per_m2": 0.34, "asymmetry": 0.0, "Vzz_axis": "along c", "isotope": "191Ir", "quadrupole_coupling_size_MHz": 6.79, "highest_NQR_line_MHz": 3.4}}}, "ground_state": {"method": "r²SCAN", "program": "dft", "energy_above_hull_meV_per_atom": 5, "magnetic_order": "none"}, "notes_on_the_results": {"notes": ["At Ir2, a coarser mesh of k-points changes the gradient by 12%.", "By Löwdin's projections in the DFT code, Ir1's d orbitals hold 8.12 electrons, and dxy + dx²−y² − (dxz + dyz)/2 − dz² is −0.02, with z along the axis of Vzz; Ir2's d orbitals hold 8.12 electrons, and dxy + dx²−y² − (dxz + dyz)/2 − dz² is −0.02, with z along the axis of Vzz. These counts move charge from anions to cations, so they compare only between sites with like neighbours, and to about 0.03 electron. A positive imbalance makes Vzz more positive, but uneven p orbitals, which aren't counted, often outweigh it.", "At Sc3, Vzz is under 0.005 in size, and is counted as zero.", "The gradient at Ir1 and Ir2 is less sure than the known error says.", "At Sc1, Sc2 and Rh, a coarser mesh of k-points may change the gradient by up to a quarter, or by 0.04 × 10²¹ V/m² where it is small."]}, "run_times": {"this_property": ["r²SCAN single point with electric field gradients (10 atoms, 2,400 k-points): 65 s on 4 vCPUs (Intel Xeon).", "r²SCAN single point with electric field gradients on a coarser k-mesh as a check (10 atoms, 1,176 k-points): 28 s on 4 vCPUs (Intel Xeon).", "r²SCAN single point (10 atoms, 512 k-points): 30 s on 4 vCPUs (AMD EPYC).", "Together these used 8.2 vCPU-minutes."]}}